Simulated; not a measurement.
{"formula": "Rb3Bi2NpSe6", "space_group": "C2/m", "property": "orbital make-up of the electronic states", "method": {"name": "r²SCAN+rVV10, with Löwdin's projections of the states", "program": "our DFT code", "known_error": "In our tests on 61 crystals, our DFT code and VASP agreed within 0.05 eV on a centre and 1 point on a share nine times in ten, but another choice of orbitals often changes a share by 10 to 60% of itself, and typically moves a centre by 0.1 eV, or by 0.3 for an early metal's d and 0.7 for a metal's p."}, "notes": ["Our DFT code projects the states on free atoms' orbitals, made orthogonal by Löwdin's method, and our own script averages over energy, so counts and shares are approximate.", "A shell's centre is the mean energy of the middle 80% of its filled states, over all its element's atoms, and its marks are the means around their 10% and 90% points. Its count includes its share of the bonds, so a formally empty shell has one too.", "Energies are from the valence-band top, and states are counted down to −12 eV, or −17 for Rb 4p, Bi 6s, Bi 6p, Np 6d and Se 4p. A shell may have gaps between its marks, so its centre is a mean and needn't be a level. Weight in a distant band can pull a mark far out, and the centre too.", "In reality the 5f states of Np are much changed by spin–orbit coupling and by correlation, which are left out, so their figures are only a rough guide.", "The shares of the highest filled and the lowest empty state are means over any states that are degenerate with them. Those within 0.3 eV can differ, since a flatter band nearby can outweigh that state.", "The rest of the states lies in shells that aren't named, such as most elements' outer s, or in no orbital, as between the atoms. Most metals' empty p shells aren't projected on, so their neighbours' counts and shares take in part of that weight.", "The d shell of Np is wide enough to take in part of the neighbours' states, so its weight in the filled states can be too high.", "These states are calculated without spin–orbit coupling, which would split Bi 6p, Rb 4p and Se 4p, and could mix or swap the make-up of the band edges.", "The remaining notes are on the crystal's structure and ground state.", "A partly filled 5f shell has several states in r²SCAN, and a calculation can end in one that is up to 0.1 eV per atom above the lowest, with another gap and another ranking of the magnetic orders.", "The ground state's moments on neptunium are the spins alone, without the orbital moments that spin–orbit coupling brings. The real moments on neptunium, and their order, may be quite different, or they may vanish.", "r²SCAN puts the filled 5f levels of neptunium too high and the empty ones too low, so the real gap may be much wider than r²SCAN's.", "The ground state's band edges weren't searched for again with spin–orbit coupling, so its gap with that may be too wide. The ground state's two gaps alone don't show whether spin–orbit coupling has inverted the bands.", "With spin–orbit coupling a gap in r²SCAN+rVV10 is usually too narrow, unless the bands are inverted, so it needn't be nearer the real one than the gap without.", "r²SCAN+rVV10 can choose the wrong magnetic order, or give one to a crystal that really has none."], "structure": {"cell": {"a": 7.452, "b": 12.906, "c": 8.309, "beta": 107.39}, "sites": [["Rb", "2a", 0, 0, 0], ["Rb", "4g", 0, 0.3328, 0], ["Bi", "4h", 0, 0.1666, 0.5], ["Np", "2d", 0, 0.5, 0.5], ["Se", "4i", 0.2351, 0, 0.7046], ["Se", "8j", 0.2347, 0.3335, 0.7044]], "relaxed_in": "r²SCAN+rVV10", "starting_structure": "a calculated one from the Alexandria database"}, "values": {"filled_shells": {"Rb 4p": {"electrons_per_atom": 6.0, "centre_eV": -11.55, "lower_mark_eV": -11.9, "upper_mark_eV": -11.4}, "Bi 6s": {"electrons_per_atom": 2.0, "centre_eV": -10.74, "lower_mark_eV": -13.8, "upper_mark_eV": -4.2}, "Bi 6p": {"electrons_per_atom": 2.2, "centre_eV": null, "lower_mark_eV": null, "upper_mark_eV": -3.0}, "Np 6d": {"electrons_per_atom": 1.9, "centre_eV": null, "lower_mark_eV": null, "upper_mark_eV": -1.7}, "Np 5f": {"electrons_per_atom": 4.2, "centre_eV": -0.29, "lower_mark_eV": -1.7, "upper_mark_eV": 0.0}, "Se 4p": {"electrons_per_atom": 4.8, "centre_eV": -2.5, "lower_mark_eV": -4.2, "upper_mark_eV": -1.5}}, "shares_within_0.3_eV_of_the_valence_band_top_percent": {"Np 5f": 88, "Se 4p": 10, "Bi 6p": 1, "the rest": 1}, "shares_within_0.3_eV_of_the_conduction_band_bottom_percent": {"Bi 6p": 50, "Se 4p": 21, "Np 5f": 11, "Np 6d": 1, "the rest": 17}, "shares_of_the_highest_filled_state_percent": {"Np 5f": 83, "Se 4p": 14, "the rest": 2}, "shares_of_the_lowest_empty_state_percent": {"Bi 6p": 51, "Se 4p": 21, "Np 5f": 6, "the rest": 22}}, "ground_state": {"method": "r²SCAN+rVV10", "program": "our DFT code", "energy_above_hull_meV_per_atom": 0, "magnetic_order": "antiferromagnetic"}, "notes_on_the_results": {"notes": ["Part of Bi 6p lies far down, among the s bands, which pull its lower mark down to −10.5 eV, and can pull its centre too, which comes out at −4.32 eV, so neither is given as a value.", "Part of Np 6d lies far down, among the s bands, which pull its lower mark down to −13.0 eV, and can pull its centre too, which comes out at −4.26 eV, so neither is given as a value.", "The highest energy at which Rb 4p holds most of the states is −11.23 eV, with no empty range between that and the next filled states."]}, "run_times": {"this_property": ["Our DFT code, r²SCAN+rVV10 single point with density of states (24 atoms, 48 k-points, 280-point k-mesh for the density of states, spin-polarised): 7.8 min on 16 vCPUs (Intel Xeon)."]}}